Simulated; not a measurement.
{"formula": "Li4Y3InS8", "space_group": "R-3m", "property": "band gap", "method": {"name": "HSE06, without phonons or spin–orbit coupling, but for the values that name the coupling", "program": "dft", "known_error": "In our tests on 150 semiconductors to which it gave 1 to 4 eV, HSE06 missed the measured gap by 0.3 eV on average, and was up to about 1 eV too narrow in ionic ones."}, "notes": ["Whether the gap is direct is left open, since the calculated cell is nearly 4 copies of a smaller one, whose bands it folds together."], "values": {"band_gap_eV": 2.13, "gap_type": null, "least_direct_gap_eV": null, "band_gap_with_spin_orbit_eV": 2.13}, "structure": {"cell": {"a": 7.731, "c": 18.578}, "sites": [["Li", "3a", 0, 0, 0], ["Li", "9e", 0.5, 0, 0], ["Y", "9d", 0.5, 0, 0.5], ["In", "3b", 0, 0, 0.5], ["S", "6c", 0, 0, 0.2498], ["S", "18h", 0.1628, 0.8372, 0.5831]], "relaxed_in": "r²SCAN", "starting_structure": "a calculated one from the Alexandria database"}, "ground_state": {"method": "r²SCAN", "program": "dft", "energy_above_hull_meV_per_atom": 28, "band_gap_eV": 1.63, "magnetic_order": "none"}, "notes_on_the_results": {"notes": ["Spin–orbit coupling doesn't change the gap in r²SCAN on this structure, and so is taken not to change HSE06's."]}, "run_times": {"this_property": ["HSE06 single point with band energies (16 atoms, 3×3×3 k-mesh, bands at 4 k-points): 22 s on 16 vCPUs (Intel Xeon).", "r²SCAN+SOC single point with band energies (16 atoms, 3×3×3 k-mesh, with a search for the band edges over many further k-points): 9 s on 16 vCPUs (Intel Xeon).", "Together these used 8.3 vCPU-minutes.", "Of these, the runs added for a study of the band edges with spin–orbit coupling (methods run: r²SCAN+SOC) used 2.4 vCPU-minutes.", "A calculation may also rest on runs that weren't added for it."]}}